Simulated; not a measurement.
{"material": "amorphous Mg₀.₆Sr₀.₄O₀.₆₁N₀.₂₆ on GaN", "family": "amorphous insulators on GaN and silicon carbide", "design": {"channel": "GaN", "host": "Mg", "guest": "Sr", "share": 0.4, "nitrogen": 0.3}, "what": "one periodic stack of amorphous Mg₀.₆Sr₀.₄O₀.₆₁N₀.₂₆ and GaN(0001), with two interfaces", "formula": "Ga120Mg41Sr27H18N140O47", "method": "Quenched from the melt with the learned potential PET-MAD, and partly relaxed in r²SCAN with the channel's inner planes held. The barriers use this stack's line-up, HSE06 edges for the channel, and dielectric-dependent PBE0 edges for the vibrating glass. The channel is two mirrored halves, whose backs are capped with hydrogen and face each other across a gap.", "check_against_measurements": {"summary": "Barriers for holes were compared with 18 photoemission values from three groups, mostly of simple oxides on GaN. A change of insulator within one group's values was 0.63 eV off, against 1.03 eV for predicting no change, but among the metal oxides alone it was hardly better than predicting no change. Barriers for electrons failed the same check (1.6 eV off, no better than no change), and oxynitrides, the interface's own dipole and the other properties are unchecked.", "properties": {"barrier for holes": {"bar": "missed, with an error in a change of 0.63 eV, where 0.5 was allowed and predicting no change gives 1.03", "least_change_taken_as_resolved": "0.65 eV"}}, "failed": {"barrier for electrons": "an error in a change of 1.63 eV, against a bar of 0.50 and 1.60 for predicting no change"}}, "known_limit": "Against 12 measured cases on GaN and SiC, ten of this method's conduction edges were within about 0.8 eV, as often high as low. MgO's was about 3 eV too low, and that of an oxide of Al and Ti 1.5 eV too high. So a change in the barrier for electrons between insulators was no better than predicting none.", "caveats": ["By our own rule, a cell is partly crystallised if its cations' strongest Bragg peak is over half a perfect crystal's. Glassy ones have 0.15 to 0.4 of it, and some lie between.", "The hybrid's gaps of these glasses can miss those of real films by about 2 eV either way. Silica's is 9.9 eV against a measured 8.9 (Afanas'ev and Stesmans, 2000), and MgO's barriers on GaN are 2.3 eV for holes and 0.1 for electrons, against a measured 1.2 and 2.8 (Supardan and colleagues, 2019)."], "why_null": "On GaN, this method put the conduction edge about 3 eV too low for MgO, and 1.5 eV too high for an oxide of Al and Ti, so it gives no barrier for electrons for insulators like those.", "against_photoemission": "This very pair wasn't compared. In the check's MgO on GaN, the insulator's conduction edge over the channel's valence edge is 2.91 eV below one group's measured value, and the barrier for holes is 1.12 eV above one group's measured value. Nitrogen moves the valence edge, and this design may miss by another amount.", "quench_ps": 13.8, "partly_crystallised": false, "strongest_bragg_peak_of_the_cations": 0.179, "barriers_ev": {"electrons": null, "holes": -0.378}, "r2scan_gap_at_one_k_point_ev": 0.11, "largest_force_left_ev_angstrom": 0.228, "structure_from_learned_potential": {"lattice_angstrom": [[9.567, 5.524, 0.0], [-9.567, 5.524, 0.0], [0.0, 0.0, 52.157]], "sites_fractional": [["Ga", 0.0038, 0.5058, 0.54], ["Ga", 0.152, 0.8474, 0.5374], ["Ga", 0.008, 0.9909, 0.54], ["Ga", 0.1676, 0.3306, 0.54], ["Ga", 0.3245, 0.6644, 0.536], ["Ga", 0.337, 0.168, 0.538], ["Ga", 0.4961, 0.5079, 0.5366], ["Ga", 0.6864, 0.8387, 0.5406], ["Ga", 0.5004, 0.9915, 0.5379], ["Ga", 0.6624, 0.3333, 0.5387], ["Ga", 0.8316, 0.6619, 0.5302], ["Ga", 0.8382, 0.1785, 0.5412], ["N", 0.1622, 0.6781, 0.5262], ["N", 0.334, 0.9988, 0.5262], ["N", 0.1677, 0.1636, 0.5265], ["N", 0.3269, 0.4983, 0.5247], ["N", 0.5057, 0.827, 0.5261], ["N", 0.4991, 0.339, 0.5257], ["N", 0.6675, 0.6679, 0.5248], ["N", 0.8456, 0.0092, 0.5275], ["N", 0.6629, 0.1661, 0.5262], ["N", 0.8322, 0.4948, 0.5254], ["N", 0.989, 0.8291, 0.5213], ["N", 0.0058, 0.3408, 0.5266], ["Ga", 0.1653, 0.668, 0.4886], ["Ga", 0.3342, 0.9999, 0.4885], ["Ga", 0.1663, 0.1665, 0.489], ["Ga", 0.3314, 0.4988, 0.4879], ["Ga", 0.5015, 0.8326, 0.4887], ["Ga", 0.5, 0.3338, 0.4884], ["Ga", 0.665, 0.6677, 0.4872], ["Ga", 0.8356, 0.0018, 0.4897], ["Ga", 0.6667, 0.1663, 0.4889], ["Ga", 0.8335, 0.4969, 0.4876], ["Ga", 0.0005, 0.8348, 0.4855], ["Ga", 0.0008, 0.3337, 0.4893], ["N", 0.0, 0.5, 0.4759], ["N", 0.1667, 0.8333, 0.4759], ["N", 0.0, 0.0, 0.4759], ["N", 0.1667, 0.3333, 0.4759], ["N", 0.3333, 0.6667, 0.4759], ["N", 0.3333, 0.1667, 0.4759], ["N", 0.5, 0.5, 0.4759], ["N", 0.6667, 0.8333, 0.4759], ["N", 0.5, 0.0, 0.4759], ["N", 0.6667, 0.3333, 0.4759], ["N", 0.8333, 0.6667, 0.4759], ["N", 0.8333, 0.1667, 0.4759], ["Ga", 0.0, 0.5, 0.4384], ["Ga", 0.1667, 0.8333, 0.4384], ["Ga", 0.0, 0.0, 0.4384], ["Ga", 0.1667, 0.3333, 0.4384], ["Ga", 0.3333, 0.6667, 0.4384], ["Ga", 0.3333, 0.1667, 0.4384], ["Ga", 0.5, 0.5, 0.4384], ["Ga", 0.6667, 0.8333, 0.4384], ["Ga", 0.5, 0.0, 0.4384], ["Ga", 0.6667, 0.3333, 0.4384], ["Ga", 0.8333, 0.6667, 0.4384], ["Ga", 0.8333, 0.1667, 0.4384], ["N", 0.1667, 0.6667, 0.4261], ["N", 0.3333, 1.0, 0.4261], ["N", 0.1667, 0.1667, 0.4261], ["N", 0.3333, 0.5, 0.4261], ["N", 0.5, 0.8333, 0.4261], ["N", 0.5, 0.3333, 0.4261], ["N", 0.6667, 0.6667, 0.4261], ["N", 0.8333, 1.0, 0.4261], ["N", 0.6667, 0.1667, 0.4261], ["N", 0.8333, 0.5, 0.4261], ["N", 0.0, 0.8333, 0.4261], ["N", 1.0, 0.3333, 0.4261], ["Ga", 0.1667, 0.6667, 0.3886], ["Ga", 0.3333, 1.0, 0.3886], ["Ga", 0.1667, 0.1667, 0.3886], ["Ga", 0.3333, 0.5, 0.3886], ["Ga", 0.5, 0.8333, 0.3886], ["Ga", 0.5, 0.3333, 0.3886], ["Ga", 0.6667, 0.6667, 0.3886], ["Ga", 0.8333, 1.0, 0.3886], ["Ga", 0.6667, 0.1667, 0.3886], ["Ga", 0.8333, 0.5, 0.3886], ["Ga", 0.0, 0.8333, 0.3886], ["Ga", 1.0, 0.3333, 0.3886], ["N", 0.0, 0.5, 0.3763], ["N", 0.1667, 0.8333, 0.3763], ["N", 0.0, 0.0, 0.3763], ["N", 0.1667, 0.3333, 0.3763], ["N", 0.3333, 0.6667, 0.3763], ["N", 0.3333, 0.1667, 0.3763], ["N", 0.5, 0.5, 0.3763], ["N", 0.6667, 0.8333, 0.3763], ["N", 0.5, 0.0, 0.3763], ["N", 0.6667, 0.3333, 0.3763], ["N", 0.8333, 0.6667, 0.3763], ["N", 0.8333, 0.1667, 0.3763], ["Ga", 0.0, 0.5, 0.3388], ["Ga", 0.1667, 0.8333, 0.3388], ["Ga", 0.0, 0.0, 0.3388], ["Ga", 0.1667, 0.3333, 0.3388], ["Ga", 0.3333, 0.6667, 0.3388], ["Ga", 0.3333, 0.1667, 0.3388], ["Ga", 0.5, 0.5, 0.3388], ["Ga", 0.6667, 0.8333, 0.3388], ["Ga", 0.5, 0.0, 0.3388], ["Ga", 0.6667, 0.3333, 0.3388], ["Ga", 0.8333, 0.6667, 0.3388], ["Ga", 0.8333, 0.1667, 0.3388], ["N", 0.1667, 0.6667, 0.3265], ["N", 0.3333, 1.0, 0.3265], ["N", 0.1667, 0.1667, 0.3265], ["N", 0.3333, 0.5, 0.3265], ["N", 0.5, 0.8333, 0.3265], ["N", 0.5, 0.3333, 0.3265], ["N", 0.6667, 0.6667, 0.3265], ["N", 0.8333, 1.0, 0.3265], ["N", 0.6667, 0.1667, 0.3265], ["N", 0.8333, 0.5, 0.3265], ["N", 0.0, 0.8333, 0.3265], ["N", 1.0, 0.3333, 0.3265], ["H", 0.3333, 1.0, 0.3069], ["H", 0.1667, 0.1667, 0.3069], ["H", 0.3333, 0.5, 0.3069], ["H", 0.5, 0.8333, 0.3069], ["H", 0.6667, 0.6667, 0.3069], ["H", 0.6667, 0.1667, 0.3069], ["H", 0.8333, 0.5, 0.3069], ["H", 0.0, 0.8333, 0.3069], ["H", 1.0, 0.3333, 0.3069], ["Ga", 0.0026, 0.5062, 0.0015], ["Ga", 0.1576, 0.8402, 0.9987], ["Ga", 0.999, 0.9914, 0.9988], ["Ga", 0.1683, 0.3317, 0.9992], ["Ga", 0.3325, 0.6699, 0.9989], ["Ga", 0.3337, 0.17, 0.9972], ["Ga", 0.5236, 0.5006, 0.0033], ["Ga", 0.6702, 0.8303, 0.9969], ["Ga", 0.501, 0.0104, 0.9968], ["Ga", 0.6718, 0.3484, 0.0045], ["Ga", 0.8228, 0.6531, 0.0055], ["Ga", 0.8331, 0.1714, 0.9989], ["N", 0.1695, 0.6744, 0.0112], ["N", 0.3323, 0.0033, 0.011], ["N", 0.1652, 0.164, 0.0109], ["N", 0.3428, 0.5014, 0.0091], ["N", 0.5035, 0.8388, 0.0095], ["N", 0.4949, 0.3258, 0.0147], ["N", 0.6687, 0.6742, 0.015], ["N", 0.8343, 0.0024, 0.01], ["N", 0.6684, 0.1739, 0.0114], ["N", 0.8408, 0.5005, 0.016], ["N", 0.9896, 0.8256, 0.0138], ["N", 0.0043, 0.337, 0.0113], ["Ga", 0.1676, 0.669, 0.0495], ["Ga", 0.3338, 0.0009, 0.0487], ["Ga", 0.1669, 0.1659, 0.0491], ["Ga", 0.334, 0.5003, 0.0492], ["Ga", 0.5013, 0.8349, 0.0484], ["Ga", 0.4977, 0.3308, 0.0514], ["Ga", 0.6668, 0.669, 0.0517], ["Ga", 0.8335, 0.9997, 0.0487], ["Ga", 0.6664, 0.1659, 0.0497], ["Ga", 0.8349, 0.4999, 0.0525], ["Ga", 0.0002, 0.8337, 0.0508], ["Ga", 0.0003, 0.3331, 0.0495], ["N", 0.0, 0.5, 0.0621], ["N", 0.1667, 0.8333, 0.0621], ["N", 0.0, 0.0, 0.0621], ["N", 0.1667, 0.3333, 0.0621], ["N", 0.3333, 0.6667, 0.0621], ["N", 0.3333, 0.1667, 0.0621], ["N", 0.5, 0.5, 0.0621], ["N", 0.6667, 0.8333, 0.0621], ["N", 0.5, 0.0, 0.0621], ["N", 0.6667, 0.3333, 0.0621], ["N", 0.8333, 0.6667, 0.0621], ["N", 0.8333, 0.1667, 0.0621], ["Ga", 0.0, 0.5, 0.0996], ["Ga", 0.1667, 0.8333, 0.0996], ["Ga", 0.0, 0.0, 0.0996], ["Ga", 0.1667, 0.3333, 0.0996], ["Ga", 0.3333, 0.6667, 0.0996], ["Ga", 0.3333, 0.1667, 0.0996], ["Ga", 0.5, 0.5, 0.0996], ["Ga", 0.6667, 0.8333, 0.0996], ["Ga", 0.5, 0.0, 0.0996], ["Ga", 0.6667, 0.3333, 0.0996], ["Ga", 0.8333, 0.6667, 0.0996], ["Ga", 0.8333, 0.1667, 0.0996], ["N", 0.1667, 0.6667, 0.1119], ["N", 0.3333, 1.0, 0.1119], ["N", 0.1667, 0.1667, 0.1119], ["N", 0.3333, 0.5, 0.1119], ["N", 0.5, 0.8333, 0.1119], ["N", 0.5, 0.3333, 0.1119], ["N", 0.6667, 0.6667, 0.1119], ["N", 0.8333, 1.0, 0.1119], ["N", 0.6667, 0.1667, 0.1119], ["N", 0.8333, 0.5, 0.1119], ["N", 0.0, 0.8333, 0.1119], ["N", 1.0, 0.3333, 0.1119], ["Ga", 0.1667, 0.6667, 0.1494], ["Ga", 0.3333, 1.0, 0.1494], ["Ga", 0.1667, 0.1667, 0.1494], ["Ga", 0.3333, 0.5, 0.1494], ["Ga", 0.5, 0.8333, 0.1494], ["Ga", 0.5, 0.3333, 0.1494], ["Ga", 0.6667, 0.6667, 0.1494], ["Ga", 0.8333, 1.0, 0.1494], ["Ga", 0.6667, 0.1667, 0.1494], ["Ga", 0.8333, 0.5, 0.1494], ["Ga", 0.0, 0.8333, 0.1494], ["Ga", 1.0, 0.3333, 0.1494], ["N", 0.0, 0.5, 0.1617], ["N", 0.1667, 0.8333, 0.1617], ["N", 0.0, 0.0, 0.1617], ["N", 0.1667, 0.3333, 0.1617], ["N", 0.3333, 0.6667, 0.1617], ["N", 0.3333, 0.1667, 0.1617], ["N", 0.5, 0.5, 0.1617], ["N", 0.6667, 0.8333, 0.1617], ["N", 0.5, 0.0, 0.1617], ["N", 0.6667, 0.3333, 0.1617], ["N", 0.8333, 0.6667, 0.1617], ["N", 0.8333, 0.1667, 0.1617], ["Ga", 0.0, 0.5, 0.1992], ["Ga", 0.1667, 0.8333, 0.1992], ["Ga", 0.0, 0.0, 0.1992], ["Ga", 0.1667, 0.3333, 0.1992], ["Ga", 0.3333, 0.6667, 0.1992], ["Ga", 0.3333, 0.1667, 0.1992], ["Ga", 0.5, 0.5, 0.1992], ["Ga", 0.6667, 0.8333, 0.1992], ["Ga", 0.5, 0.0, 0.1992], ["Ga", 0.6667, 0.3333, 0.1992], ["Ga", 0.8333, 0.6667, 0.1992], ["Ga", 0.8333, 0.1667, 0.1992], ["N", 0.1667, 0.6667, 0.2115], ["N", 0.3333, 1.0, 0.2115], ["N", 0.1667, 0.1667, 0.2115], ["N", 0.3333, 0.5, 0.2115], ["N", 0.5, 0.8333, 0.2115], ["N", 0.5, 0.3333, 0.2115], ["N", 0.6667, 0.6667, 0.2115], ["N", 0.8333, 1.0, 0.2115], ["N", 0.6667, 0.1667, 0.2115], ["N", 0.8333, 0.5, 0.2115], ["N", 0.0, 0.8333, 0.2115], ["N", 1.0, 0.3333, 0.2115], ["H", 0.3333, 1.0, 0.231], ["H", 0.1667, 0.1667, 0.231], ["H", 0.3333, 0.5, 0.231], ["H", 0.5, 0.8333, 0.231], ["H", 0.6667, 0.6667, 0.231], ["H", 0.6667, 0.1667, 0.231], ["H", 0.8333, 0.5, 0.231], ["H", 0.0, 0.8333, 0.231], ["H", 1.0, 0.3333, 0.231], ["Sr", 0.3885, 0.2058, 0.9027], ["Mg", 0.4738, 0.1952, 0.7402], ["N", 0.0925, 0.7109, 0.6385], ["Sr", 0.0956, 0.3635, 0.6807], ["O", 0.492, 0.4207, 0.6196], ["O", 0.4739, 0.6834, 0.6135], ["Mg", 0.7569, 0.1838, 0.6458], ["Mg", 0.6089, 0.1505, 0.7008], ["O", 0.8165, 0.5957, 0.6821], ["O", 0.3287, 0.671, 0.962], ["O", 0.4542, 0.1541, 0.8625], ["O", 0.0637, 0.9454, 0.6727], ["O", 0.3078, 0.7482, 0.6976], ["Sr", 0.7931, 0.6696, 0.7918], ["Mg", 0.1609, 0.1547, 0.9502], ["Sr", 0.355, 0.8962, 0.8728], ["Mg", 0.4837, 0.3638, 0.5839], ["Sr", 0.0395, 0.8864, 0.8973], ["N", 0.2859, 0.0673, 0.7267], ["O", 0.1507, 0.8894, 0.8524], ["Sr", 0.6692, 0.5768, 0.9002], ["Mg", 0.8373, 0.3342, 0.906], ["Mg", 0.2074, 0.0889, 0.694], ["O", 0.5493, 0.9777, 0.7207], ["N", 0.5046, 0.0194, 0.9598], ["O", 0.9263, 0.1701, 0.6583], ["N", 0.7814, 0.1283, 0.9039], ["O", 0.6895, 0.8332, 0.7906], ["O", 0.1582, 0.3259, 0.9621], ["Sr", 0.073, 0.7195, 0.6859], ["Sr", 0.9089, 0.0488, 0.7986], ["N", 0.0208, 0.9452, 0.9627], ["Sr", 0.4139, 0.8863, 0.6479], ["N", 0.9611, 0.0406, 0.8525], ["Mg", 0.6519, 0.8343, 0.6308], ["O", 0.56, 0.7859, 0.6645], ["Mg", 0.6193, 0.6255, 0.6017], ["O", 0.6524, 0.0099, 0.6226], ["O", 0.8758, 0.6572, 0.7473], ["N", 0.665, 0.7953, 0.9598], ["Mg", 0.4965, 0.771, 0.5804], ["O", 0.0079, 0.8833, 0.8014], ["Mg", 0.2056, 0.0696, 0.5939], ["O", 0.1827, 0.4579, 0.6283], ["Mg", 0.9019, 0.3987, 0.806], ["O", 0.1899, 0.3251, 0.5749], ["O", 0.4917, 0.5309, 0.5717], ["Sr", 0.0691, 0.9071, 0.7545], ["Mg", 0.3409, 0.8993, 0.725], ["O", 0.0518, 0.4434, 0.917], ["Sr", 0.4068, 0.5357, 0.6482], ["N", 0.2454, 0.4284, 0.7282], ["O", 0.8888, 0.5554, 0.819], ["N", 0.6684, 0.4974, 0.9745], ["Mg", 0.5557, 0.2976, 0.9573], ["O", 0.1033, 0.3442, 0.8724], ["Sr", 0.7002, 0.9036, 0.7463], ["Mg", 0.5079, 0.8395, 0.957], ["Mg", 0.8301, 0.7553, 0.9562], ["Mg", 0.8401, 0.5671, 0.8532], ["O", 0.2015, 0.7553, 0.7467], ["O", 0.241, 0.2461, 0.6714], ["Mg", 0.1086, 0.9003, 0.6375], ["N", 0.6522, 0.3166, 0.7241], ["N", 0.0189, 0.4583, 0.7757], ["Mg", 0.1856, 0.361, 0.9066], ["Mg", 0.3057, 0.5055, 0.5923], ["O", 0.2725, 0.9501, 0.9123], ["Mg", 0.0095, 0.3628, 0.9524], ["Mg", 0.8111, 0.5114, 0.7158], ["Mg", 0.6741, 0.1392, 0.9379], ["Sr", 0.1527, 0.7128, 0.8196], ["N", 0.7788, 0.7351, 0.6284], ["Mg", 0.8171, 0.5035, 0.9495], ["O", 0.0018, 0.5093, 0.716], ["Mg", 0.0572, 0.4934, 0.8789], ["Sr", 0.2605, 0.1301, 0.8356], ["Mg", 0.5076, 0.8048, 0.6988], ["Mg", 0.0157, 0.602, 0.7536], ["Mg", 0.9615, 0.1446, 0.8859], ["Mg", 0.9752, 0.8695, 0.8396], ["Mg", 0.8334, 0.5807, 0.642], ["O", 0.5065, 0.9534, 0.573], ["N", 0.1164, 0.8713, 0.9638], ["O", 0.3101, 0.0279, 0.6235], ["N", 0.3541, 0.2038, 0.9594], ["Sr", 0.4893, 0.4869, 0.7198], ["N", 0.828, 0.2062, 0.576], ["Sr", 0.8566, 0.0202, 0.9397], ["O", 0.9974, 0.5363, 0.5743], ["N", 0.8284, 0.3839, 0.6293], ["Sr", 0.5416, 0.1391, 0.5982], ["Sr", 0.4105, 0.5082, 0.9515], ["Mg", 0.7536, 0.8829, 0.8584], ["O", 0.2075, 0.6495, 0.8628], ["Sr", 0.2403, 0.4706, 0.7835], ["Sr", 0.6911, 0.1595, 0.8562], ["O", 0.6893, 0.3288, 0.9296], ["Sr", 0.1709, 0.7509, 0.5902], ["Sr", 0.1442, 0.6925, 0.9386], ["Sr", 0.7877, 0.7924, 0.6787], ["O", 0.3673, 0.1746, 0.5732], ["O", 0.8368, 0.1917, 0.9628], ["Sr", 0.012, 0.2371, 0.6061], ["O", 0.8735, 0.2348, 0.8234], ["Mg", 0.5438, 0.8103, 0.8138], ["O", 0.0989, 0.1513, 0.9133], ["Sr", 0.8983, 0.2936, 0.7423], ["Mg", 0.8948, 0.8631, 0.5968], ["O", 0.3051, 0.6523, 0.5712], ["Mg", 0.8312, 0.3846, 0.5894], ["N", 0.7105, 0.8365, 0.5772], ["O", 0.2176, 0.3214, 0.8212], ["O", 0.3937, 0.4435, 0.906], ["O", 0.6078, 0.7241, 0.7159], ["N", 0.7929, 0.7172, 0.8619], ["Mg", 0.0398, 0.5145, 0.6305], ["Mg", 0.318, 0.005, 0.9495], ["Mg", 0.0409, 0.2484, 0.8396], ["Sr", 0.4499, 0.2431, 0.6498], ["Sr", 0.3323, 0.534, 0.8505], ["O", 0.3536, 0.6678, 0.8115], ["O", 0.8572, 0.4396, 0.8755], ["O", 0.8699, 0.6679, 0.9271], ["N", 0.077, 0.9088, 0.5688], ["N", 0.9619, 0.0823, 0.7495], ["Mg", 0.0538, 0.0997, 0.6536], ["O", 0.5732, 0.1248, 0.6651], ["O", 0.5926, 0.8999, 0.8472], ["Mg", 0.7091, 0.0149, 0.5867], ["Mg", 0.2102, 0.5982, 0.7251], ["Mg", 0.1514, 0.2255, 0.7381], ["O", 0.0515, 0.0336, 0.6181], ["O", 0.6565, 0.3618, 0.5738], ["O", 0.9768, 0.5076, 0.966]]}, "structure_after_r2scan": {"lattice_angstrom": [[9.567, 5.524, 0.0], [-9.567, 5.524, 0.0], [0.0, 0.0, 52.157]], "sites_fractional": [["Ga", 0.0028, 0.5046, 0.5397], ["Ga", 0.1536, 0.8467, 0.538], ["Ga", 0.0083, 0.9896, 0.5403], ["Ga", 0.1676, 0.3308, 0.5399], ["Ga", 0.3269, 0.6671, 0.536], ["Ga", 0.3375, 0.1676, 0.5385], ["Ga", 0.4994, 0.5073, 0.536], ["Ga", 0.6851, 0.8381, 0.5411], ["Ga", 0.5032, 0.9946, 0.538], ["Ga", 0.6644, 0.3327, 0.5386], ["Ga", 0.8337, 0.6635, 0.5308], ["Ga", 0.8414, 0.1787, 0.5418], ["N", 0.1628, 0.6774, 0.5263], ["N", 0.3349, 0.9993, 0.5264], ["N", 0.1684, 0.1637, 0.5269], ["N", 0.3291, 0.4997, 0.525], ["N", 0.5066, 0.8291, 0.5261], ["N", 0.5003, 0.3377, 0.5257], ["N", 0.6695, 0.6693, 0.5249], ["N", 0.8458, 0.0078, 0.5278], ["N", 0.6665, 0.167, 0.5263], ["N", 0.8325, 0.4957, 0.5253], ["N", 0.9919, 0.83, 0.5215], ["N", 0.007, 0.3409, 0.5265], ["Ga", 0.1652, 0.6682, 0.4887], ["Ga", 0.3341, 1.0, 0.4887], ["Ga", 0.1664, 0.1663, 0.4891], ["Ga", 0.3314, 0.4989, 0.4881], ["Ga", 0.5018, 0.833, 0.4888], ["Ga", 0.5, 0.3333, 0.4884], ["Ga", 0.6658, 0.6682, 0.4874], ["Ga", 0.8358, 0.0018, 0.4899], ["Ga", 0.6673, 0.1665, 0.489], ["Ga", 0.8334, 0.4973, 0.4877], ["Ga", 0.0005, 0.8348, 0.4857], ["Ga", 0.0008, 0.3337, 0.4892], ["N", 0.0, 0.5, 0.4759], ["N", 0.1667, 0.8333, 0.4759], ["N", 0.0, 0.0, 0.4759], ["N", 0.1667, 0.3333, 0.4759], ["N", 0.3333, 0.6667, 0.4759], ["N", 0.3333, 0.1667, 0.4759], ["N", 0.5, 0.5, 0.4759], ["N", 0.6667, 0.8333, 0.4759], ["N", 0.5, 0.0, 0.4759], ["N", 0.6667, 0.3333, 0.4759], ["N", 0.8333, 0.6667, 0.4759], ["N", 0.8333, 0.1667, 0.4759], ["Ga", 0.0, 0.5, 0.4384], ["Ga", 0.1667, 0.8333, 0.4384], ["Ga", 0.0, 0.0, 0.4384], ["Ga", 0.1667, 0.3333, 0.4384], ["Ga", 0.3333, 0.6667, 0.4384], ["Ga", 0.3333, 0.1667, 0.4384], ["Ga", 0.5, 0.5, 0.4384], ["Ga", 0.6667, 0.8333, 0.4384], ["Ga", 0.5, 0.0, 0.4384], ["Ga", 0.6667, 0.3333, 0.4384], ["Ga", 0.8333, 0.6667, 0.4384], ["Ga", 0.8333, 0.1667, 0.4384], ["N", 0.1667, 0.6667, 0.4261], ["N", 0.3333, 1.0, 0.4261], ["N", 0.1667, 0.1667, 0.4261], ["N", 0.3333, 0.5, 0.4261], ["N", 0.5, 0.8333, 0.4261], ["N", 0.5, 0.3333, 0.4261], ["N", 0.6667, 0.6667, 0.4261], ["N", 0.8333, 1.0, 0.4261], ["N", 0.6667, 0.1667, 0.4261], ["N", 0.8333, 0.5, 0.4261], ["N", 0.0, 0.8333, 0.4261], ["N", 1.0, 0.3333, 0.4261], ["Ga", 0.1667, 0.6667, 0.3886], ["Ga", 0.3333, 1.0, 0.3886], ["Ga", 0.1667, 0.1667, 0.3886], ["Ga", 0.3333, 0.5, 0.3886], ["Ga", 0.5, 0.8333, 0.3886], ["Ga", 0.5, 0.3333, 0.3886], ["Ga", 0.6667, 0.6667, 0.3886], ["Ga", 0.8333, 1.0, 0.3886], ["Ga", 0.6667, 0.1667, 0.3886], ["Ga", 0.8333, 0.5, 0.3886], ["Ga", 0.0, 0.8333, 0.3886], ["Ga", 1.0, 0.3333, 0.3886], ["N", 0.0, 0.5, 0.3763], ["N", 0.1667, 0.8333, 0.3763], ["N", 0.0, 0.0, 0.3763], ["N", 0.1667, 0.3333, 0.3763], ["N", 0.3333, 0.6667, 0.3763], ["N", 0.3333, 0.1667, 0.3763], ["N", 0.5, 0.5, 0.3763], ["N", 0.6667, 0.8333, 0.3763], ["N", 0.5, 0.0, 0.3763], ["N", 0.6667, 0.3333, 0.3763], ["N", 0.8333, 0.6667, 0.3763], ["N", 0.8333, 0.1667, 0.3763], ["Ga", 0.0, 0.5, 0.3388], ["Ga", 0.1667, 0.8333, 0.3388], ["Ga", 0.0, 0.0, 0.3388], ["Ga", 0.1667, 0.3333, 0.3388], ["Ga", 0.3333, 0.6667, 0.3388], ["Ga", 0.3333, 0.1667, 0.3388], ["Ga", 0.5, 0.5, 0.3388], ["Ga", 0.6667, 0.8333, 0.3388], ["Ga", 0.5, 0.0, 0.3388], ["Ga", 0.6667, 0.3333, 0.3388], ["Ga", 0.8333, 0.6667, 0.3388], ["Ga", 0.8333, 0.1667, 0.3388], ["N", 0.1667, 0.6667, 0.3265], ["N", 0.3333, 1.0, 0.3265], ["N", 0.1667, 0.1667, 0.3265], ["N", 0.3333, 0.5, 0.3265], ["N", 0.5, 0.8333, 0.3265], ["N", 0.5, 0.3333, 0.3265], ["N", 0.6667, 0.6667, 0.3265], ["N", 0.8333, 1.0, 0.3265], ["N", 0.6667, 0.1667, 0.3265], ["N", 0.8333, 0.5, 0.3265], ["N", 0.0, 0.8333, 0.3265], ["N", 1.0, 0.3333, 0.3265], ["H", 0.3333, 1.0, 0.3069], ["H", 0.1667, 0.1667, 0.3069], ["H", 0.3333, 0.5, 0.3069], ["H", 0.5, 0.8333, 0.3069], ["H", 0.6667, 0.6667, 0.3069], ["H", 0.6667, 0.1667, 0.3069], ["H", 0.8333, 0.5, 0.3069], ["H", 0.0, 0.8333, 0.3069], ["H", 1.0, 0.3333, 0.3069], ["Ga", 0.9989, 0.5016, 0.0014], ["Ga", 0.156, 0.8365, 0.9989], ["Ga", 0.9956, 0.9872, 0.9989], ["Ga", 0.1665, 0.3279, 0.9989], ["Ga", 0.3297, 0.6651, 0.9983], ["Ga", 0.3301, 0.1652, 0.9975], ["Ga", 0.5232, 0.4956, 0.0016], ["Ga", 0.665, 0.8255, 0.9971], ["Ga", 0.4983, 0.0073, 0.9969], ["Ga", 0.6653, 0.3461, 0.0029], ["Ga", 0.83, 0.6599, 0.0059], ["Ga", 0.8306, 0.1678, 0.9991], ["N", 0.1667, 0.6698, 0.0113], ["N", 0.3305, 0.9993, 0.0115], ["N", 0.1618, 0.1606, 0.0113], ["N", 0.3417, 0.4983, 0.0089], ["N", 0.4997, 0.8349, 0.0099], ["N", 0.4907, 0.322, 0.015], ["N", 0.6678, 0.6692, 0.0146], ["N", 0.831, 0.9984, 0.0103], ["N", 0.6665, 0.1729, 0.0112], ["N", 0.8363, 0.4983, 0.0153], ["N", 0.9943, 0.8287, 0.015], ["N", 0.0025, 0.334, 0.0116], ["Ga", 0.1674, 0.6685, 0.0492], ["Ga", 0.3337, 0.0007, 0.0488], ["Ga", 0.1667, 0.1656, 0.049], ["Ga", 0.3345, 0.4998, 0.0486], ["Ga", 0.5004, 0.8343, 0.0483], ["Ga", 0.4975, 0.3308, 0.0512], ["Ga", 0.6661, 0.6681, 0.0512], ["Ga", 0.8332, 0.9992, 0.0486], ["Ga", 0.6659, 0.1665, 0.0492], ["Ga", 0.834, 0.4992, 0.0519], ["Ga", 0.0008, 0.8342, 0.0513], ["Ga", 0.0003, 0.3328, 0.0494], ["N", 0.0, 0.5, 0.0621], ["N", 0.1667, 0.8333, 0.0621], ["N", 0.0, 0.0, 0.0621], ["N", 0.1667, 0.3333, 0.0621], ["N", 0.3333, 0.6667, 0.0621], ["N", 0.3333, 0.1667, 0.0621], ["N", 0.5, 0.5, 0.0621], ["N", 0.6667, 0.8333, 0.0621], ["N", 0.5, 0.0, 0.0621], ["N", 0.6667, 0.3333, 0.0621], ["N", 0.8333, 0.6667, 0.0621], ["N", 0.8333, 0.1667, 0.0621], ["Ga", 0.0, 0.5, 0.0996], ["Ga", 0.1667, 0.8333, 0.0996], ["Ga", 0.0, 0.0, 0.0996], ["Ga", 0.1667, 0.3333, 0.0996], ["Ga", 0.3333, 0.6667, 0.0996], ["Ga", 0.3333, 0.1667, 0.0996], ["Ga", 0.5, 0.5, 0.0996], ["Ga", 0.6667, 0.8333, 0.0996], ["Ga", 0.5, 0.0, 0.0996], ["Ga", 0.6667, 0.3333, 0.0996], ["Ga", 0.8333, 0.6667, 0.0996], ["Ga", 0.8333, 0.1667, 0.0996], ["N", 0.1667, 0.6667, 0.1119], ["N", 0.3333, 1.0, 0.1119], ["N", 0.1667, 0.1667, 0.1119], ["N", 0.3333, 0.5, 0.1119], ["N", 0.5, 0.8333, 0.1119], ["N", 0.5, 0.3333, 0.1119], ["N", 0.6667, 0.6667, 0.1119], ["N", 0.8333, 1.0, 0.1119], ["N", 0.6667, 0.1667, 0.1119], ["N", 0.8333, 0.5, 0.1119], ["N", 0.0, 0.8333, 0.1119], ["N", 1.0, 0.3333, 0.1119], ["Ga", 0.1667, 0.6667, 0.1494], ["Ga", 0.3333, 1.0, 0.1494], ["Ga", 0.1667, 0.1667, 0.1494], ["Ga", 0.3333, 0.5, 0.1494], ["Ga", 0.5, 0.8333, 0.1494], ["Ga", 0.5, 0.3333, 0.1494], ["Ga", 0.6667, 0.6667, 0.1494], ["Ga", 0.8333, 1.0, 0.1494], ["Ga", 0.6667, 0.1667, 0.1494], ["Ga", 0.8333, 0.5, 0.1494], ["Ga", 0.0, 0.8333, 0.1494], ["Ga", 1.0, 0.3333, 0.1494], ["N", 0.0, 0.5, 0.1617], ["N", 0.1667, 0.8333, 0.1617], ["N", 0.0, 0.0, 0.1617], ["N", 0.1667, 0.3333, 0.1617], ["N", 0.3333, 0.6667, 0.1617], ["N", 0.3333, 0.1667, 0.1617], ["N", 0.5, 0.5, 0.1617], ["N", 0.6667, 0.8333, 0.1617], ["N", 0.5, 0.0, 0.1617], ["N", 0.6667, 0.3333, 0.1617], ["N", 0.8333, 0.6667, 0.1617], ["N", 0.8333, 0.1667, 0.1617], ["Ga", 0.0, 0.5, 0.1992], ["Ga", 0.1667, 0.8333, 0.1992], ["Ga", 0.0, 0.0, 0.1992], ["Ga", 0.1667, 0.3333, 0.1992], ["Ga", 0.3333, 0.6667, 0.1992], ["Ga", 0.3333, 0.1667, 0.1992], ["Ga", 0.5, 0.5, 0.1992], ["Ga", 0.6667, 0.8333, 0.1992], ["Ga", 0.5, 0.0, 0.1992], ["Ga", 0.6667, 0.3333, 0.1992], ["Ga", 0.8333, 0.6667, 0.1992], ["Ga", 0.8333, 0.1667, 0.1992], ["N", 0.1667, 0.6667, 0.2115], ["N", 0.3333, 1.0, 0.2115], ["N", 0.1667, 0.1667, 0.2115], ["N", 0.3333, 0.5, 0.2115], ["N", 0.5, 0.8333, 0.2115], ["N", 0.5, 0.3333, 0.2115], ["N", 0.6667, 0.6667, 0.2115], ["N", 0.8333, 1.0, 0.2115], ["N", 0.6667, 0.1667, 0.2115], ["N", 0.8333, 0.5, 0.2115], ["N", 0.0, 0.8333, 0.2115], ["N", 1.0, 0.3333, 0.2115], ["H", 0.3333, 1.0, 0.231], ["H", 0.1667, 0.1667, 0.231], ["H", 0.3333, 0.5, 0.231], ["H", 0.5, 0.8333, 0.231], ["H", 0.6667, 0.6667, 0.231], ["H", 0.6667, 0.1667, 0.231], ["H", 0.8333, 0.5, 0.231], ["H", 0.0, 0.8333, 0.231], ["H", 1.0, 0.3333, 0.231], ["Sr", 0.3281, 0.1602, 0.8927], ["Mg", 0.4516, 0.1924, 0.744], ["N", 0.0741, 0.6984, 0.6393], ["Sr", 0.0888, 0.3444, 0.6824], ["O", 0.4905, 0.4158, 0.6197], ["O", 0.4657, 0.672, 0.6131], ["Mg", 0.7487, 0.1674, 0.6475], ["Mg", 0.5852, 0.1417, 0.7031], ["O", 0.8109, 0.5936, 0.6823], ["O", 0.3215, 0.6654, 0.9619], ["O", 0.4591, 0.133, 0.8594], ["O", 0.061, 0.9359, 0.6734], ["O", 0.2964, 0.7368, 0.7013], ["Sr", 0.7769, 0.6431, 0.7911], ["Mg", 0.1532, 0.1442, 0.9497], ["Sr", 0.3327, 0.8695, 0.8701], ["Mg", 0.4895, 0.3598, 0.5842], ["Sr", 0.0126, 0.8602, 0.8959], ["N", 0.2619, 0.0555, 0.7293], ["O", 0.1548, 0.9182, 0.8564], ["Sr", 0.6773, 0.5152, 0.8959], ["Mg", 0.8316, 0.3175, 0.9055], ["Mg", 0.213, 0.0782, 0.6934], ["O", 0.5369, 0.9709, 0.723], ["N", 0.4986, 0.0152, 0.96], ["O", 0.9133, 0.1456, 0.6603], ["N", 0.771, 0.1124, 0.9056], ["O", 0.6807, 0.8102, 0.7913], ["O", 0.153, 0.3176, 0.9624], ["Sr", 0.0631, 0.7076, 0.6875], ["Sr", 0.8979, 0.0243, 0.7989], ["N", 0.0118, 0.9313, 0.9633], ["Sr", 0.4059, 0.8802, 0.6489], ["N", 0.9227, 0.0126, 0.854], ["Mg", 0.6443, 0.8267, 0.6319], ["O", 0.5463, 0.7764, 0.6652], ["Mg", 0.6184, 0.6234, 0.6021], ["O", 0.6416, 0.9988, 0.6227], ["O", 0.8583, 0.6317, 0.7478], ["N", 0.6544, 0.7867, 0.9607], ["Mg", 0.4968, 0.7845, 0.5823], ["O", 0.003, 0.8662, 0.8027], ["Mg", 0.2058, 0.0611, 0.5949], ["O", 0.1576, 0.4408, 0.6395], ["Mg", 0.8897, 0.3707, 0.8043], ["O", 0.1919, 0.3316, 0.5751], ["O", 0.4996, 0.5257, 0.5713], ["Sr", 0.0501, 0.8817, 0.7556], ["Mg", 0.3277, 0.8857, 0.729], ["O", 0.0459, 0.4322, 0.9167], ["Sr", 0.3968, 0.5262, 0.6488], ["N", 0.2208, 0.3963, 0.7307], ["O", 0.8844, 0.5334, 0.816], ["N", 0.6467, 0.4748, 0.9735], ["Mg", 0.5405, 0.278, 0.9543], ["O", 0.0821, 0.3214, 0.8724], ["Sr", 0.6892, 0.894, 0.7476], ["Mg", 0.4998, 0.8333, 0.9562], ["Mg", 0.8124, 0.7387, 0.9558], ["Mg", 0.8564, 0.5596, 0.8503], ["O", 0.1856, 0.7383, 0.751], ["O", 0.2443, 0.2361, 0.6715], ["Mg", 0.1066, 0.894, 0.6384], ["N", 0.5966, 0.3155, 0.7189], ["N", 0.0274, 0.4472, 0.7767], ["Mg", 0.1683, 0.341, 0.9057], ["Mg", 0.3296, 0.5118, 0.5875], ["O", 0.2561, 0.9245, 0.9124], ["Mg", 0.004, 0.3538, 0.952], ["Mg", 0.7887, 0.4919, 0.7149], ["Mg", 0.6706, 0.1302, 0.9382], ["Sr", 0.147, 0.6743, 0.8074], ["N", 0.773, 0.7343, 0.629], ["Mg", 0.8079, 0.4908, 0.9505], ["O", 0.9902, 0.4929, 0.7169], ["Mg", 0.0441, 0.4755, 0.8771], ["Sr", 0.2873, 0.1136, 0.8257], ["Mg", 0.498, 0.7999, 0.7], ["Mg", 0.9956, 0.5736, 0.7528], ["Mg", 0.9387, 0.1213, 0.8861], ["Mg", 0.9768, 0.8685, 0.8402], ["Mg", 0.832, 0.5865, 0.6422], ["O", 0.5148, 0.9645, 0.573], ["N", 0.1093, 0.8636, 0.9644], ["O", 0.3067, 0.0168, 0.6244], ["N", 0.342, 0.1898, 0.9605], ["Sr", 0.4789, 0.4761, 0.7202], ["N", 0.8422, 0.2077, 0.5769], ["Sr", 0.8486, 0.0078, 0.9398], ["O", 0.9902, 0.5321, 0.5739], ["N", 0.8116, 0.3683, 0.6303], ["Sr", 0.5382, 0.1365, 0.6006], ["Sr", 0.4052, 0.4976, 0.9488], ["Mg", 0.7323, 0.8392, 0.8581], ["O", 0.1812, 0.6283, 0.8582], ["Sr", 0.2331, 0.4229, 0.783], ["Sr", 0.6784, 0.1165, 0.8547], ["O", 0.6915, 0.3197, 0.9301], ["Sr", 0.1578, 0.737, 0.5918], ["Sr", 0.1312, 0.6838, 0.9376], ["Sr", 0.7823, 0.7914, 0.6799], ["O", 0.3645, 0.1721, 0.5738], ["O", 0.8339, 0.1822, 0.9634], ["Sr", 0.0232, 0.2439, 0.6078], ["O", 0.8667, 0.2137, 0.8232], ["Mg", 0.5293, 0.7788, 0.8131], ["O", 0.0813, 0.1319, 0.9136], ["Sr", 0.9355, 0.2782, 0.7423], ["Mg", 0.8921, 0.8619, 0.5976], ["O", 0.3102, 0.6588, 0.5713], ["Mg", 0.8304, 0.378, 0.5902], ["N", 0.7068, 0.8352, 0.5778], ["O", 0.2117, 0.2863, 0.8236], ["O", 0.3731, 0.4122, 0.9054], ["O", 0.6002, 0.7194, 0.7167], ["N", 0.8005, 0.6964, 0.8626], ["Mg", 0.0201, 0.4988, 0.6357], ["Mg", 0.3094, 0.9952, 0.9483], ["Mg", 0.0301, 0.2176, 0.8403], ["Sr", 0.4731, 0.2576, 0.6531], ["Sr", 0.3171, 0.5137, 0.8492], ["O", 0.3438, 0.6291, 0.8092], ["O", 0.8477, 0.4355, 0.8772], ["O", 0.8583, 0.6511, 0.9277], ["N", 0.073, 0.9033, 0.5695], ["N", 0.9599, 0.0645, 0.752], ["Mg", 0.0524, 0.0905, 0.6544], ["O", 0.5649, 0.1089, 0.6669], ["O", 0.5642, 0.849, 0.8483], ["Mg", 0.715, 0.0187, 0.5874], ["Mg", 0.2021, 0.5813, 0.7274], ["Mg", 0.1591, 0.1858, 0.7384], ["O", 0.0515, 0.0299, 0.6187], ["O", 0.6574, 0.3534, 0.5739], ["O", 0.9697, 0.4965, 0.9663]]}, "definitions": "The barrier for holes is the channel's valence edge less the insulator's, and that for electrons is the insulator's conduction edge less the channel's. By our own rule, the glass's valence edge passes over one filled level for every 20 anions, which in oxides usually puts it 0.2 to 0.7 eV under the highest, and with nitrogen can put it further. Its conduction edge passes over up to as many empty levels that are spread over fewer than ten atoms.", "run_times": ["r²SCAN and HSE06 on the channel's crystal (4 atoms): 11 s on 16 vCPUs (Intel Xeon).", "melt, quench and vibrations of the glass with PET-MAD, 6 runs (121 atoms): 2,590 to 3,122 s each on 4 vCPUs (AMD EPYC).", "r²SCAN relaxation of the glass in the DFT code, 6 runs (121 atoms): 208 to 707 s each on 16 vCPUs (Intel Xeon).", "levels of the glass in the DFT code, once with HSE06 and twice with dielectric-dependent PBE0, 6 runs (121 atoms): 624 to 1,468 s each on 16 vCPUs (Intel Xeon).", "melt and quench of the insulator on the channel with PET-MAD, 10 runs (303 atoms): 765 to 2,216 s each on 16 vCPUs (AMD EPYC, Intel Xeon).", "r²SCAN relaxation of the stack in the DFT code, 10 runs (393 atoms): 577 to 1,870 s each on 16 vCPUs (Intel Xeon)."]}